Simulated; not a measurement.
{"formula": "Au", "space_group": "Fm-3m", "property": "the elastic constants, and the bulk, shear and Young's moduli, in HSE06+D3", "method": {"name": "small strains in HSE06, starting from the crystal as relaxed in HSE06+D3", "program": "dft", "run_in": "HSE06+D3", "as_run": ["The DFT code strained the relaxed crystal in HSE06+D3. Its stresses are corrected for a coarse k-mesh by runs of r²SCAN+rVV10. r²SCAN has next to no gap there, so that correction is rough."], "in_general": "The crystal is relaxed in HSE06, with D3 dispersion if its ground state is in HSE06+D3 or has layers, chains or molecules, and strained slightly along each independent direction, in its magnetic order. Each cell's atoms are relaxed on a coarse k-mesh, and r²SCAN's change of stress on a fine one corrects for that, except in magnetic, correlated or nearly gapless insulators. The moduli are Hill's means at 0 K. The DFT code relaxes the crystal and each strained cell's atoms, and gives the stresses. Our own scripts combine them and fit the constants."}, "caution": "Some of these results are doubtful; see the notes after them.", "values": {"bulk_modulus_in_HSE06+D3_in_GPa": 181, "shear_modulus_in_HSE06+D3_in_GPa": 33, "Young's_modulus_in_HSE06+D3_in_GPa": 92}, "structure": {"cell": {"a": 4.056}, "sites": [["Au", "4a", 0, 0, 0]], "relaxed_in": "HSE06+D3", "starting_structure": "a measured one from the Crystallography Open Database"}, "notes_on_the_results": {"notes": ["The DFT code strained the relaxed crystal in HSE06+D3. Its stresses are corrected for a coarse k-mesh by runs of r²SCAN+rVV10. r²SCAN has next to no gap there, so that correction is rough.", "Elastic constants in GPa (atoms relaxed under strains of about 2%): C₁₁ = 204, C₁₂ = 170, C₄₄ = 51.0.", "A polycrystal, by Hill's mean: bulk modulus 181 GPa, shear modulus 32.6 GPa, Young's modulus 92.3 GPa, Poisson's ratio 0.42.", "With 4,096 k-points on the coarse mesh in place of 2,744, the bulk and shear moduli are 181 and 33.4 GPa, and single strains' stiffnesses move by up to 6%.", "Held at the hybrid's lattice and not its own, and with its atoms relaxed, r²SCAN+rVV10 gives a bulk modulus of 201 GPa and a shear modulus of 27.6 GPa."], "on_the_method": {"caveats": ["With 4,096 k-points on the coarse mesh in place of 2,744, the bulk and shear moduli are 181 and 33.4 GPa, and single strains' stiffnesses move by up to 6%."]}}, "run_times": {"this_calculation": ["r²SCAN+rVV10 relaxation in a fixed cell for the elastic constants (1 atom, 28×28×28 k-mesh, 1 step): 7 s on 4 vCPUs (Intel Xeon).", "r²SCAN+rVV10 relaxation in a fixed cell for the elastic constants, 2 runs (1 atom, 28×28×28 k-mesh, 1 step): 14 to 17 s each on 16 vCPUs.", "HSE06+D3 relaxation in a fixed cell for the elastic constants, 2 runs (1 atom, 14×14×14 k-mesh, 1 step): 45 to 75 s each on 16 vCPUs (AMD EPYC).", "r²SCAN+rVV10 single point for the elastic constants, 6 runs (1 atom): from 2 s (14×14×14 k-mesh) to 10 s (28×28×28 k-mesh) on 4 vCPUs (AMD EPYC), summing to 35 s.", "HSE06+D3 single point for the elastic constants, 2 runs (1 atom, 16×16×16 k-mesh): 50 to 58 s each on 16 vCPUs (AMD EPYC).", "Together these used 72 vCPU-minutes."]}}